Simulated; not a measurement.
{"formula": "Ti5CrGa2", "space_group": "P-4m2", "property": "plasma frequency and Fermi velocity", "method": {"name": "r²SCAN", "program": "The DFT code and BoltzTraP2 26.3.1", "known_error": "In our tests on 28 metals, its plasma frequencies missed the measured ones by 13% in the median and were mostly too high, most of all in the magnets Fe and FeSn, at 1.7 and 2.6 times the measured."}, "notes": ["BoltzTraP2 interpolated the bands from 950 irreducible k-points. The sums over the Fermi surface are at 300 K, without spin–orbit coupling, averaged over magnetic domains. The plasma frequency is Drude's, unscreened. All electrons are taken to have one mean free path λ, which isn't calculated. Correlations that make electrons heavier are left out.", "These are the figures of the magnetic order that is given, and can change much with that order.", "The remaining notes are on the crystal's structure and ground state.", "r²SCAN puts the magnetic metals Cr, Fe and Co too low in energy beside many of their compounds, so one that has been made can seem unstable, most of all where that element is among its competing phases.", "r²SCAN can give a metal moments that are too large, or that the real one lacks, and can choose the wrong order."], "caution": "The crystal's structure or ground state is in some doubt; see the notes after the results.", "values": {"plasma_frequency_eV": 1.8, "rms_fermi_velocity_1e5_m_per_s": 1.48, "resistivity_times_mean_free_path_1e-16_ohm_m2": 25.1, "lowest_plasma_frequency_eV": 1.59, "highest_plasma_frequency_eV": 1.9, "resistivity_times_mean_free_path_along_best_axis_1e-16_ohm_m2": 24.1, "resistivity_times_mean_free_path_along_worst_axis_1e-16_ohm_m2": 27.5}, "structure": {"cell": {"a": 5.014, "c": 5.047}, "sites": [["Ti", "1a", 0, 0, 0], ["Ti", "4k", 0.2485, 0.5, 0.2554], ["Cr", "1d", 0, 0, 0.5], ["Ga", "2g", 0, 0.5, 0.7502]], "relaxed_in": "r²SCAN", "starting_structure": "a calculated one from the Open Quantum Materials Database"}, "ground_state": {"method": "r²SCAN", "program": "dft", "energy_above_hull_meV_per_atom": 63, "magnetic_order": "antiferromagnetic"}, "notes_on_the_results": {"notes": ["The plasma frequency is 1.90 eV in the ab plane and 1.59 along c, with a root mean square of 1.80. On their own k-mesh, these sums have 0.90 states per eV and atom at the Fermi level.", "The resistivity times λ is 24.1 × 10⁻¹⁶ Ω m² in the ab plane and 27.5 along c, with a harmonic mean of 25.1.", "The remaining notes are on the crystal's structure and ground state.", "In its magnetic order, a distortion strains the crystal by up to 1.0%, which is averaged out in the structure that is given."]}, "run_times": {"this_property": ["r²SCAN single point with band energies, 8 runs (16 atoms, 392 k-points, spin-polarised): from 94 s (bands at 150 k-points) to 4.2 min (bands at 320 k-points) on 16 vCPUs (Intel Xeon), summing to 22 min.", "BoltzTraP2, band interpolation and Boltzmann transport, 4 runs (16 atoms, 20 bands): from 5 s (150 irreducible k-points) to 10 s (950 irreducible k-points) on 4 vCPUs (AMD EPYC), summing to 26 s.", "Together these used 5.9 vCPU-hours."]}}